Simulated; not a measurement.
{"material": "WSi₂N₄ on GaSe", "family": "stacked monolayers of unlike semiconductors", "design": {"first": "GaSe", "second": "WSi2N4"}, "what": "The band offsets of one monolayer on another. The barrier for an electron is the second sheet's conduction edge less the first's, and for a hole the first's valence edge less the second's. Where a sheet's two faces are of different elements, the one named last faces the other sheet. A polar sheet's free structure may be given either way up. No sheet's stability was tested. Structures are Cartesian, in Å.", "method": "Each free sheet is relaxed in r²SCAN+rVV10 within its structure type, after a rough relaxation in PBEsol. Its band edges against the vacuum are HSE06's, with r²SCAN's shift by spin–orbit coupling. A slightly strained common cell, relaxed in r²SCAN+rVV10, adds the dipole that joining makes. It stands for a twisted or incommensurate stack, on which the spacing and binding depend. The sheets' mixing of states and screening of each other are left out, as are excitons, and an alloy is one ordered cell. All is in VASP, without spin polarisation.", "check_against_measurements": {"summary": "No barrier for electrons was scored against a measurement in this family. Five between dichalcogenides of Mo, W or Pt were missed by 0.07 eV on average (Baranowski 2017, Li 2021, Catanzaro 2023, Zhao 2024, Zhang 2025). The one that was found for another sheet, from MoS₂ into BN, is converted from two measurements for holes that disagree (Xing 2020, Huberich 2026), and the calculation is 1.3 eV under their mean. The barrier for holes failed its check, mostly through doubtful measurements that it missed by up to 2.8 eV, as from WSe₂ into SnS₂ (Zribi 2019). It was 0.4 to 0.5 eV too small into BN from three dichalcogenides (Ulstrup 2019, Sushko 2020, Magorrian 2022), and 0.4 too large from MoSe₂ into PbI₂ (Xiao 2020). From WS₂ into GaS it is 0.97 eV, against 0.58 for stoichiometric GaS and 0.92 for a sulphur-poor film (Lu 2021). The least change below is a guess from those misses. No binding energy was checked.", "properties": {"barrier for electrons": {"bar": "unchecked", "least_change_taken_as_resolved": "0.6 eV"}}, "failed": {"barrier for holes": "an error in a change of 1.12 eV, against a bar of 0.35 and 1.07 for predicting no change, mostly through three doubtful measurements among nine"}}, "caution": "Some of these results are doubtful; see the notes after them.", "first": {"name": "GaSe", "formula": "GaSe", "structure_type": "like GaSe, with pairs of bonded cations", "edges_against_the_facing_vacuum_eV": {"r2SCAN": {"valence": -6.069, "conduction": -3.491}, "HSE06": {"valence": -6.356, "conduction": -3.353}, "HSE06_with_spin_orbit_shift": {"valence": -6.333, "conduction": -3.35}}, "edges_in_this_cell's_zone": ["0.28 Å⁻¹ from Γ", "Γ"], "gap_eV": 2.983, "least_direct_gap_eV": 3.05, "vacuum_rise_from_far_to_facing_side_eV": 0.0, "before_relaxing": {"symbols": ["Se", "Ga", "Ga", "Se"], "cell": [[3.7268, 0.0, 0.0], [-1.8634, 3.227503, 0.0], [0.0, 0.0, 18.655148]], "positions": [[0.0, 2.151669, 7.0], [0.0, 0.0, 8.107574], [0.0, 0.0, 10.547574], [0.0, 2.151669, 11.655148]]}, "relaxed": {"symbols": ["Se", "Ga", "Ga", "Se"], "cell": [[3.751026, 0.0, 0.0], [-1.875513, 3.248484, 0.0], [0.0, 0.0, 18.760122]], "positions": [[-0.0, 2.165656, 7.0], [-0.0, 0.0, 8.164081], [-0.0, 0.0, 10.596041], [-0.0, 2.165656, 11.760122]]}}, "second": {"name": "WSi2N4", "formula": "WSi2N4", "structure_type": "seven planes, like MoSi₂N₄", "edges_against_the_facing_vacuum_eV": {"r2SCAN": {"valence": -5.199, "conduction": -2.913}, "HSE06": {"valence": -5.583, "conduction": -2.824}, "HSE06_with_spin_orbit_shift": {"valence": -5.598, "conduction": -2.868}}, "edges_in_this_cell's_zone": ["Γ", "K"], "gap_eV": 2.73, "least_direct_gap_eV": 2.76, "vacuum_rise_from_far_to_facing_side_eV": 0.0, "before_relaxing": {"symbols": ["N", "Si", "N", "W", "N", "Si", "N"], "cell": [[2.9484, 0.0, 0.0], [-1.4742, 2.553389, 0.0], [0.0, 0.0, 21.318539]], "positions": [[1.4742, 0.85113, 7.0], [0.0, 1.70226, 7.643982], [0.0, 1.70226, 9.463982], [0.0, 0.0, 10.659269], [0.0, 1.70226, 11.854557], [0.0, 1.70226, 13.674557], [1.4742, 0.85113, 14.318539]]}, "relaxed": {"symbols": ["N", "Si", "N", "W", "N", "Si", "N"], "cell": [[2.895136, 0.0, 0.0], [-1.447568, 2.507261, 0.0], [0.0, 0.0, 20.969224]], "positions": [[1.447568, 0.835754, 7.0], [0.0, 1.671507, 7.492922], [0.0, 1.671507, 9.227917], [0.0, -0.0, 10.484612], [0.0, 1.671507, 11.741307], [0.0, 1.671507, 13.476302], [1.447568, 0.835754, 13.969224]]}}, "alignment": "type II, with electrons in GaSe and holes in WSi₂N₄, 2.36 eV apart", "barriers_from_first_into_second_eV": {"electron": 0.373, "hole": -0.625}, "stack": {"principal_strains": [[0.0106, 0.0106], [-0.0102, -0.0102]], "spacing_A": 3.427, "rigid_binding_meV_per_A2": 16.1, "rise_of_second_sheet_by_the_dipole_eV": -0.109, "before_relaxing": {"symbols": ["Se", "Ga", "Ga", "Se", "Se", "Ga", "Ga", "Se", "Se", "Ga", "Ga", "Se", "Se", "Ga", "Ga", "Se", "N", "Si", "N", "W", "N", "Si", "N", "N", "Si", "N", "W", "N", "Si", "N", "N", "Si", "N", "W", "N", "Si", "N", "N", "Si", "N", "W", "N", "Si", "N", "N", "Si", "N", "W", "N", "Si", "N", "N", "Si", "N", "W", "N", "Si", "N", "N", "Si", "N", "W", "N", "Si", "N"], "cell": [[7.581341, 0.0, 0.0], [-3.790671, 6.565634, 0.0], [0.0, 0.0, 28.861346]], "positions": [[-0.0, 2.188545, 7.0], [0.0, 0.0, 8.164081], [0.0, 0.0, 10.596041], [-0.0, 2.188545, 11.760122], [-1.895336, 5.471362, 7.0], [-1.895335, 3.282817, 8.164081], [-1.895335, 3.282817, 10.596041], [-1.895336, 5.471362, 11.760122], [3.790671, 2.188545, 7.0], [3.790671, 0.0, 8.164081], [3.790671, 0.0, 10.596041], [3.790671, 2.188545, 11.760122], [1.895335, 5.471362, 7.0], [1.895335, 3.282817, 8.164081], [1.895335, 3.282817, 10.596041], [1.895335, 5.471362, 11.760122], [3.017622, 3.609141, 21.861346], [4.100671, 2.358545, 21.368424], [4.100671, 2.358545, 19.633429], [4.642195, 3.921791, 18.376734], [4.100671, 2.358545, 17.120039], [4.100671, 2.358545, 15.385044], [3.017622, 3.609141, 14.892122], [3.559146, 0.795298, 21.861346], [0.851524, 6.110336, 21.368424], [0.851524, 6.110336, 19.633429], [5.183719, 1.107948, 18.376734], [0.851524, 6.110336, 17.120039], [0.851524, 6.110336, 15.385044], [3.559146, 0.795298, 14.892122], [0.31, 4.547089, 21.861346], [1.393049, 3.296493, 21.368424], [1.393049, 3.296493, 19.633429], [1.934573, 4.859739, 18.376734], [1.393049, 3.296493, 17.120039], [1.393049, 3.296493, 15.385044], [0.31, 4.547089, 14.892122], [0.851524, 1.733246, 21.861346], [1.934573, 0.48265, 21.368424], [1.934573, 0.48265, 19.633429], [2.476097, 2.045895, 18.376734], [1.934573, 0.48265, 17.120039], [1.934573, 0.48265, 15.385044], [0.851524, 1.733246, 14.892122], [-2.397622, 5.485037, 21.861346], [-1.314573, 4.23444, 21.368424], [-1.314573, 4.23444, 19.633429], [-0.773049, 5.797686, 18.376734], [-1.314573, 4.23444, 17.120039], [-1.314573, 4.23444, 15.385044], [-2.397622, 5.485037, 14.892122], [5.725244, 2.671194, 21.861346], [6.808293, 1.420597, 21.368424], [6.808293, 1.420597, 19.633429], [-0.231524, 2.983843, 18.376734], [6.808293, 1.420597, 17.120039], [6.808293, 1.420597, 15.385044], [5.725244, 2.671194, 14.892122], [2.476097, 6.422984, 21.861346], [3.559146, 5.172388, 21.368424], [3.559146, 5.172388, 19.633429], [0.31, 0.17, 18.376734], [3.559146, 5.172388, 17.120039], [3.559146, 5.172388, 15.385044], [2.476097, 6.422984, 14.892122]]}, "relaxed": {"symbols": ["Se", "Ga", "Ga", "Se", "Se", "Ga", "Ga", "Se", "Se", "Ga", "Ga", "Se", "Se", "Ga", "Ga", "Se", "N", "Si", "N", "W", "N", "Si", "N", "N", "Si", "N", "W", "N", "Si", "N", "N", "Si", "N", "W", "N", "Si", "N", "N", "Si", "N", "W", "N", "Si", "N", "N", "Si", "N", "W", "N", "Si", "N", "N", "Si", "N", "W", "N", "Si", "N", "N", "Si", "N", "W", "N", "Si", "N"], "cell": [[7.581341, 0.0, 0.0], [-3.790671, 6.565634, 0.0], [0.0, 0.0, 29.153775]], "positions": [[3.8e-05, 2.188511, 7.000656], [9.4e-05, 2.4e-05, 8.147777], [-0.000547, 0.000123, 10.58254], [-0.003611, 2.190116, 11.729874], [-1.894955, 5.47165, 7.000825], [-1.895751, 3.282813, 8.1479], [-1.895323, 3.282254, 10.580748], [-1.89144, 5.471768, 11.726392], [3.790601, 2.188588, 7.0], [3.791081, 0.000552, 8.14788], [3.791311, 0.000312, 10.581425], [3.791534, 2.189134, 11.731572], [1.895572, 5.470941, 7.000799], [1.895472, 3.282331, 8.147825], [1.895459, 3.282976, 10.582426], [1.894785, 5.468899, 11.731011], [3.017758, 3.609271, 22.153622], [4.100637, 2.359209, 21.650295], [4.100591, 2.358662, 19.918231], [4.642079, 3.921098, 18.653406], [4.10036, 2.358506, 17.387193], [4.100101, 2.358238, 15.654499], [3.016305, 3.610631, 15.153808], [3.559446, 0.795304, 22.153775], [0.851294, 6.110726, 21.650856], [0.851399, 6.11064, 19.918684], [5.183569, 1.108301, 18.653291], [0.8514, 6.110041, 17.388399], [0.851989, 6.110314, 15.656462], [3.558829, 0.792571, 15.154094], [0.30975, 4.547247, 22.153611], [1.393142, 3.296445, 21.650365], [1.393541, 3.29695, 19.918863], [1.933971, 4.860241, 18.653803], [1.393345, 3.297305, 17.389472], [1.392786, 3.296432, 15.658121], [0.308899, 4.546018, 15.152236], [0.851429, 1.732871, 22.153183], [1.934483, 0.482672, 21.650421], [1.93454, 0.482822, 19.918737], [2.476405, 2.046233, 18.653993], [1.935416, 0.48287, 17.391811], [1.934923, 0.481636, 15.661735], [0.854541, 1.731616, 15.160029], [-2.39787, 5.485416, 22.153555], [-1.314582, 4.234196, 21.65036], [-1.314608, 4.234093, 19.918637], [-0.77311, 5.79702, 18.654062], [-1.313797, 4.233162, 17.389593], [-1.3155, 4.233892, 15.658187], [-2.400291, 5.485215, 15.165797], [5.725659, 2.671322, 22.153534], [-0.772859, 1.420441, 21.649712], [-0.772912, 1.420497, 19.918129], [-0.23122, 2.983851, 18.654165], [-0.772917, 1.42148, 17.389969], [-0.772109, 1.421182, 15.65876], [5.725286, 2.6718, 15.152051], [2.475861, 6.423094, 22.153136], [3.559016, 5.172189, 21.649851], [3.559307, 5.172446, 19.91848], [0.310384, 0.17032, 18.653909], [3.558034, 5.171845, 17.391475], [3.557899, 5.172717, 15.661339], [2.477165, 6.425529, 15.158298]]}}, "notes_on_the_results": {"warnings": ["One barrier is too near zero for this method to settle the type of alignment."]}, "run_times": ["r²SCAN+rVV10 relaxation of a free sheet in VASP, on 9×9 k-points (4 atoms): 320 s on 16 vCPUs (AMD EPYC).", "r²SCAN and HSE06 bands of a free sheet in VASP, on 12×12 k-points (4 atoms): 232 s on 16 vCPUs (AMD EPYC).", "r²SCAN bands of a free sheet with spin–orbit coupling in VASP, on 24×24 k-points (4 atoms): 278 s on 16 vCPUs (AMD EPYC).", "r²SCAN+rVV10 relaxation of a free sheet in VASP, on 11×11 k-points (7 atoms): 219 s on 16 vCPUs (AMD EPYC).", "r²SCAN and HSE06 bands of a free sheet in VASP, on 18×18 k-points (7 atoms): 476 s on 16 vCPUs (Intel Xeon).", "r²SCAN bands of a free sheet with spin–orbit coupling in VASP, on 36×36 k-points (7 atoms): 925 s on 16 vCPUs (AMD EPYC).", "r²SCAN+rVV10 search for the stack's spacing in VASP, on 3×3 k-points, 2 runs (65 atoms): 1,361 to 2,275 s each on 16 vCPUs (AMD EPYC).", "r²SCAN+rVV10 relaxation of the stack in VASP, on 3×3 k-points, 2 runs (65 atoms): 1,383 to 1,532 s each on 16 vCPUs (AMD EPYC, Intel Xeon).", "r²SCAN+rVV10 energy and dipole of the stack in VASP, on 3×3 k-points (65 atoms): 888 s on 16 vCPUs (Intel Xeon).", "r²SCAN+rVV10 energy and dipole of the stack's lower sheet in VASP, on 3×3 k-points (16 atoms): 297 s on 16 vCPUs (Intel Xeon).", "r²SCAN+rVV10 energy and dipole of the stack's upper sheet in VASP, on 3×3 k-points (49 atoms): 1,222 s on 16 vCPUs (AMD EPYC)."]}